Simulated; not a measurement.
{"formula": "ZrGe0.25Si0.75", "space_group": "Pnma", "property": "random alloy", "of": {"alloy": "ZrGe1-xSix", "x": 0.75}, "method": {"name": "r²SCAN on a special quasirandom cell of 64 atoms, at 0 K and without the entropy of mixing", "program": "The DFT code, and icet 4.0 for the arrangement", "known_error": "We have no test on such alloys, and in our tests on eight alloys of two metals, the mixing energy missed the measured or fitted one by 17 meV per atom on average, and by 48 in Cu–Au."}, "notes": ["Neither end member was found to have moments, and the cell was calculated without spin.", "The distances are means over each shared site's 9 nearest atoms.", "The formation energy is relative to ω-Zr (lower in r²SCAN than its usual form), diamond Ge and diamond Si."], "structure": {"cell": {"a": 7.033, "b": 3.821, "c": 5.339}, "sites": [["Zr", "4c", 0.176, 0.25, 0.126], [{"Ge": 0.25, "Si": 0.75}, "4c", 0.0439, 0.25, 0.6406]], "relaxed_in": "r²SCAN", "starting_structure": "one between the relaxed ZrGe and ZrSi, both begun in the structure of ZrGe, which is a calculated one from the Materials Project"}, "values": {"mixing_energy_meV_per_atom": 4.5, "interaction_parameter_eV_per_shared_site": 0.048, "formation_energy_eV_per_atom": -0.949, "density_g_per_cm3": 6.04, "volume_Å3_per_atom": 17.94, "volume_above_vegards_law_percent": 0.0, "mean_nearest_neighbour_distances_Å": {"Zr–Ge": 2.82, "Zr–Si": 2.8, "Ge–Ge": 2.59, "Ge–Si": 2.54, "Si–Si": 2.48}}, "ground_state": {"method": "r²SCAN", "program": "dft", "energy_above_hull_meV_per_atom": 6}, "notes_on_the_results": {"notes": ["The mixing energy takes the end members on the cell's own k-points, and would be 4.1 meV per atom with them on their usual meshes. In our tests on small cells of metals, the k-points left errors of up to 4 meV per atom in the mixing energy.", "The structure is the supercell's average, in ZrGe's symmetry, and the atoms lie up to 0.05 Å from its sites. A learned potential took the relaxation's first steps, and DFT finished it.", "Another structure of this formula, one from OQMD in space group Pm, is level with the crystal, and has nearly the same volume."]}, "run_times": {"this_property": ["r²SCAN single point, 11 runs (8 atoms): from 6 s (72 k-points, spin-polarised) to 56 s (960 k-points) on 4 vCPUs, summing to 2.6 min.", "r²SCAN single point, 2 runs: 18 s (8 atoms, 960 k-points) and 3.5 min (64 atoms, 120 k-points) on 16 vCPUs (AMD EPYC).", "r²SCAN relaxation, 2 runs (8 atoms): 9 s (120 k-points, 6 steps) and 10 s (240 k-points, 4 steps) on 4 vCPUs.", "r²SCAN relaxation, 2 runs (5 steps): 8 s (8 atoms, 280 k-points) and 3.1 min (64 atoms, 48 k-points) on 16 vCPUs (AMD EPYC).", "r²SCAN single point with band energies, 4 runs (8 atoms): from 7 s (280 k-points, bands at 25 k-points) to 21 s (280 k-points, bands at 270 k-points) on 4 vCPUs, summing to 49 s.", "r²SCAN single point with band energies, 3 runs (8 atoms): from 7 s (320 k-points, bands at 282 k-points) to 14 s (280 k-points, bands at 797 k-points) on 16 vCPUs (AMD EPYC), summing to 33 s.", "r²SCAN single point with band energies (8 atoms, 280 k-points, bands at 25 k-points): 3 s on one H100 GPU.", "The learned potential PET-MAD, first guess at the structure, which DFT may not use (8 atoms): 12 s on 4 vCPUs (AMD EPYC).", "The learned potential PET-MAD, relaxations of the shaken end members, with the choice of their supercell, 2 runs: 21 s (64 atoms) and 27 s (96 atoms) on 4 vCPUs (AMD EPYC).", "HSE06 single point with band energies, 2 runs (8 atoms, 108 k-points, bands at 9 k-points): 97 s to 2.0 min each on 16 vCPUs (AMD EPYC).", "icet and the learned potential PET-MAD, search for a special quasirandom structure, and its relaxation to start DFT from (64 atoms): 20 s on 4 vCPUs (AMD EPYC).", "Together these used 3.3 vCPU-hours and 3 s of an H100.", "Its runs, timed or not, include those on its pure end members."]}}